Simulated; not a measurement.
{"formula": "Li3Mg2ReO6", "space_group": "C2/m", "property": "magnetic ground state among collinear orders", "method": {"name": "r²SCAN", "program": "dft", "known_error": "On insulators without a U in our tests, it told rightly whether a magnet has a net moment or is an antiferromagnet in 124 of 135, missed measured ordered moments by 0.4 μB on average, and gave an order to 9 of 22 that really have none. Its competing phases and elements may have used any of our builds. Put on one zero, their energies agreed within 0.13 meV per atom in nine of ten, but about one magnetic run in fifty ended in another state."}, "notes": ["The moments are spins alone, and a site's is that within a sphere whose radius is about 0.4 of its atom's shortest bond. That holds only a third to three quarters of a 4d or 5d ion's spin.", "A label such as O1 counts that element's sites, in the structure's order.", "The values with spin–orbit coupling rest on a further run, with no atom moved and the spins started along c. All the others leave it out.", "The magnetic orders were compared without spin–orbit coupling, which is strong on Re, and can change which is lowest."], "caution": "Some of these results are doubtful; see the notes after them.", "structure": {"cell": {"a": 5.146, "b": 8.949, "c": 5.109, "beta": 109.6}, "sites": [["Li", "2a", 0, 0, 0], ["Li", "4g", 0, 0.3293, 0], ["Mg", "4h", 0, 0.1679, 0.5], ["Re", "2d", 0, 0.5, 0.5], ["O", "4i", 0.2589, 0, 0.7251], ["O", "8j", 0.2371, 0.3396, 0.7321]], "relaxed_in": "r²SCAN", "starting_structure": "a calculated one from the Open Quantum Materials Database"}, "values": {"magnetic_order": "antiferromagnetic", "kind_of_order_is_decided_in_this_method": true, "net_moment_μB_per_formula_unit": 0.0, "site_moments_μB": {"Re": [0.91, -0.91], "O1": [0.05, -0.05], "O2": [0.08, -0.08, 0.04, -0.04]}, "with_spin_orbit": {"sizes_of_spin_moments_μB": {"Re": 0.89}}, "without_it_on_the_same_k_points": {"sizes_of_spin_moments_μB": {"Re": 0.91}}, "list_of_orders_from_another_structure_or_filling": [{"order": "the ground state's order (spins opposed in none of the Re–Re pairs at 5.11 Å, 2/3 at 5.15 Å and all at 5.92 Å)", "energy_meV_per_magnetic_atom": -8.7}, {"order": "spins opposed in all of the Re–Re pairs at 5.11 Å, 2/3 at 5.15 Å and none at 5.92 Å", "energy_meV_per_magnetic_atom": -8.3}, {"order": "spins opposed in all of the Re–Re pairs at 5.11 Å, none at 5.15 Å and all at 5.92 Å", "energy_meV_per_magnetic_atom": -3.1}, {"order": "spins opposed in all of the Re–Re pairs at 5.11 Å, 2/3 at 5.15 Å and all at 5.92 Å", "energy_meV_per_magnetic_atom": -1.8}, {"order": "parallel spins", "energy_meV_per_magnetic_atom": 0}]}, "ground_state": {"method": "r²SCAN", "program": "dft", "energy_above_hull_meV_per_atom": 47}, "notes_on_the_results": {"notes": ["By their coarse meshes of k-points, the list's energies can be several meV off.", "The runs in the list of orders had another structure, spin state or filling of the orbitals than the ground state, so their energies don't measure the coupling of its spins.", "Spins are parallel out to 5.11 Å, and opposed in all of the Re–Re pairs at 5.15 Å and in half at 5.16 Å. The spins form alternating (110) layers, 4.3 Å apart.", "This is the lowest state found from seven collinear starts. The list's distances and energies, per Re, are from rougher runs with fewer k-points, on the structure to which parallel spins first relaxed. With the two compared states relaxed and with the full k-points, this state lies 1.9 meV per Re below parallel spins. The list leaves out further states, from +3.6 up. In the list, the states at −1.8 and 0 are metals.", "Parallel spins gain 54 meV per Re by a distortion that changes the crystal's symmetry, to which an opposed order led, and the comparison allows for that.", "In its magnetic order, a distortion strains the crystal by up to 0.7% and shifts atoms by up to 0.05 Å, which is averaged out in the structure that is given. Before that averaging, Re has 6 O (2 at 1.95, 2 at 1.96 and 2 at 2.03 Å).", "Without a U, the gap in r²SCAN of a compound with moments on an open d shell can be several times too narrow."]}}